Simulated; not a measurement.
{"formula": "Hg2Mn2SF6", "space_group": "Fd-3m", "property": "band gap", "method": {"name": "HSE06, without phonons or spin–orbit coupling, but for the values that name the coupling", "program": "dft", "known_error": "We have no test on such magnets, and in our tests on 44 magnetic insulators of 3d metals HSE06 missed the measured gap by 0.7 eV on average."}, "notes": ["HSE06 can hold up moments and open a false gap in a compound that is really a metal, as many with one d electron or a mixed valence are.", "That is with the moments along c, and is only an estimate, since a magnet's band edges may be other states in the two methods.", "The remaining notes are on the crystal's structure and ground state.", "r²SCAN+U can choose the wrong magnetic order, or give one to a crystal that really has none."], "structure": {"origin_choice": 2, "cell": {"a": 11.013}, "sites": [["Hg", "16c", 0, 0, 0], ["Mn", "16d", 0.5, 0.5, 0.5], ["S", "8a", 0.125, 0.125, 0.125], ["F", "48f", 0.4233, 0.125, 0.125]], "relaxed_in": "r²SCAN+U (U = 1.7 eV on Mn)", "starting_structure": "a measured one from the Crystallography Open Database"}, "values": {"band_gap_eV": 1.23, "gap_type": "direct", "valence_top_at": "Γ", "conduction_bottom_at": "Γ", "least_direct_gap_eV": 1.23, "band_gap_with_spin_orbit_eV": 1.23, "sizes_of_the_largest_moments_within_atomic_spheres_μB": {"Mn": 4.28}}, "ground_state": {"method": "r²SCAN+U", "program": "dft", "energy_above_hull_meV_per_atom": 0, "band_gap_eV": 0.18, "band_gap_with_spin_orbit_eV": 0.18, "magnetic_order": "antiferromagnetic"}, "notes_on_the_results": {"notes": ["Spin–orbit coupling doesn't change the gap in r²SCAN+U on this structure, and so is taken not to change HSE06's.", "The coupling changes the ground state's gap, and its direct gaps on average, by so little that the bands are taken not to be inverted by it."]}, "run_times": {"this_property": ["HSE06 single point with band energies, 2 runs (22 atoms, 3×3×3 k-mesh, spin-polarised): 81 s (bands at 4 k-points) and 90 s (bands at 3 k-points) on 16 vCPUs (AMD EPYC)."]}}